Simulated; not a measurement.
{"formula": "Be3Mn4Si3O12S", "space_group": "P-43n", "property": "relaxed structure and ground state", "method": {"name": "PBE", "program": "dft", "in_general": "The crystal is relaxed with density functional theory in a plane-wave PAW code, using PBE, a GGA functional, with spin. DFT starts from a learned potential's guess (PET-MAD or PET-OMat) where that lies near the starting structure, and from the starting structure too where the guess goes far. A few collinear magnetic orders are tried wherever a moment survives, and the relaxation keeps the starting symmetry unless such an order lowers it. All this is at 0 K, for perfectly ordered crystals, without zero-point energy, spin–orbit coupling, a Hubbard U or long-range dispersion forces."}, "structure": {"cell": {"a": 8.307}, "sites": [["Be", "6c", 0.25, 0.5, 0], ["Mn", "8e", 0.1671, 0.1671, 0.1671], ["Si", "6d", 0.25, 0, 0.5], ["O", "24i", 0.0868, 0.36, 0.64], ["S", "2a", 0, 0, 0]], "relaxed_in": "PBE", "starting_structure": "a calculated one from the Materials Project", "before_relaxation": {"space_group": "P-43n", "cell": {"a": 8.387}, "sites": [["Be", "6c", 0.25, 0.5, 0], ["Mn", "8e", 0.1713, 0.1713, 0.1713], ["Si", "6d", 0.25, 0, 0.5], ["O", "24i", 0.0818, 0.3583, 0.6416], ["S", "2a", 0, 0, 0]]}}, "values": {"volume_Å3_per_atom": 12.46, "density_g_per_cm3": 3.22, "formation_energy_eV_per_atom": -2.24, "band_gap_eV": 2.56, "least_direct_gap_eV": 2.6, "magnetic_order": "antiferromagnetic", "net_spin_moment_μB_per_formula_unit": 0.0, "largest_atomic_spin_moment_μB": 3.94}, "notes_on_the_results": {"notes": ["Relaxed Be₃Mn₄Si₃O₁₂S: space group P-43n, 46 atoms in the primitive cell, 12.46 Å³ per atom, 3.22 g/cm³", "Neighbours: Be has 4 O at 1.65 Å [BeO₄ tetrahedron]. Mn has 3 O at 2.07 Å and 1 S at 2.40 Å [MnO₃S tetrahedron, angles 102 to 116°]. Si has 4 O at 1.65 Å [SiO₄ tetrahedron]. O has 1 Si at 1.65 Å, 1 Be at 1.65 Å and 1 Mn at 2.07 Å. S has 4 Mn at 2.40 Å. The shortest Be–Si distance is 2.94 Å, Be–Mn 3.17 Å, Mn–Si 3.17 Å and Mn–Mn 3.93 Å.", "Formation energy: −2.240 eV per atom, from hcp Be (space group P6_3/mmc), α-Mn (space group I-43m, taken as ferrimagnetic, unlike the real metal), Si (space group Fd-3m), O₂ molecules and orthorhombic S₈ (space group Fddd).", "Magnetism: antiferromagnetic, with no net moment. Spins are opposed in 2/3 of the Mn–Mn pairs at 3.93 Å and in 2/3 at 4.59 Å. The spins form alternating (100) layers, 1.4 to 2.8 Å apart. The moments within atomic spheres, whose radii are about 0.4 of each atom's shortest bond and so grow with it, are Mn ±3.94, O ±0.04 μB.", "This is the lowest state found from 22 collinear starts. On the structure relaxed from parallel spins, rougher runs with fewer k-points give the states these energies in meV per Mn, by the share of Mn–Mn pairs that are opposed: this order (2/3 at 3.99 Å, 2/3 at 4.58 Å and 2/3 at 6.19 Å), −52; 2/3 at 3.99 Å, 2/3 at 4.58 Å and 1/3 at 6.19 Å, −52; 2/3 at 3.99 Å, half at 4.58 Å and 2/3 at 6.19 Å, −51; 2/3 at 3.99 Å, half at 4.58 Å and 1/3 at 6.19 Å, −51; parallel, 0. With each relaxed and with the full k-points, this state lies 57 meV per Mn below parallel spins. The list leaves out further states, from −51 up.", "Band gap (PBE): 2.56 eV, indirect, from M to Γ. The least direct gap is 2.60 eV, at Γ."]}, "run_times": {"this_calculation": ["The learned potential PET-OMat, first guess at the structure, which DFT may not use (46 atoms): 10 s on 4 vCPUs (Intel Xeon).", "PBE single point, 5 runs (46 atoms, spin-polarised): from 15 s (16 k-points, light settings) to 75 s (3×3×3 k-mesh) on 4 vCPUs, summing to 2.5 min.", "PBE single point, 21 runs (spin-polarised): from 8 s to 60 s (both of those: 46 atoms, 3×3×3 k-mesh, light settings) on 16 vCPUs, summing to 7.4 min.", "PBE relaxation, 3 runs (46 atoms, 3×3×3 k-mesh, spin-polarised, 5 steps): 20 s to 2.1 min each on 16 vCPUs, summing to 2.9 min.", "PBE single point with band energies, 2 runs (46 atoms, 5×5×5 k-mesh, spin-polarised): 1.8 min (bands at 27 k-points) and 3.1 min (bands at 71 k-points) on 16 vCPUs (Intel Xeon).", "Together these used 4.2 vCPU-hours."]}}